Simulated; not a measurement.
{"formula": "Ca9Sn3O2", "space_group": "P-3m1", "property": "elastic stiffness", "method": {"name": "r²SCAN, from the stresses under strains of about 1% with the atoms relaxed, at 0 K", "program": "dft", "known_error": "In our tests of r²SCAN on semiconductors and insulators without moments, the bulk modulus was typically 6% from the measured one (167 crystals), and the shear modulus 4%, mostly too high (57)."}, "notes": ["The constants are the independent ones, in Voigt's notation, with x along a and y in the plane of a and b.", "The first three moduli are a polycrystal's, as Hill's means of Reuss's and Voigt's bounds, and they give the sound speeds and the Debye temperature. The hydrostatic bulk modulus is a single crystal's, in the limit of zero pressure. The minimum conductivity is Cahill's estimate of what vibrations alone would carry in the same solid fully disordered, at high temperature, and isn't the crystal's.", "An elastically stable crystal can still have unstable vibrations.", "The values leave out spin–orbit coupling."], "caution": "The crystal's structure or ground state is in some doubt; see the notes after the results.", "values": {"bulk_modulus_GPa": 48.7, "shear_modulus_GPa": 43.0, "young_modulus_GPa": 99.6, "poisson_ratio": 0.16, "elastically_stable": true, "elastic_constants_GPa": {"C11": 109, "C12": 20.4, "C13": 16.9, "C33": 112, "C44": 40.1, "C14": -5.1}, "density_g_per_cm3": 3.56, "hydrostatic_bulk_modulus_GPa": 48.7, "bulk_modulus_bounds_GPa": [48.7, 48.7], "shear_modulus_bounds_GPa": [42.6, 43.3], "universal_anisotropy_index": 0.07, "bulk_over_shear_modulus": 1.13, "young_moduli_along_x_y_z_GPa": [103, 103, 107], "linear_compressibilities_along_x_y_z_per_TPa": [6.83, 6.83, 6.88], "longitudinal_sound_speed_km_per_s": 5.45, "transverse_sound_speed_km_per_s": 3.47, "mean_sound_speed_km_per_s": 3.82, "debye_temperature_K": 389, "minimum_lattice_thermal_conductivity_W_per_m_K": 0.81}, "structure": {"cell": {"a": 6.902, "c": 8.457}, "sites": [["Ca", "3e", 0.5, 0, 0], ["Ca", "6i", 0.1707, 0.8293, 0.3274], ["Sn", "1a", 0, 0, 0], ["Sn", "2d", "1/3", "2/3", 0.667], ["O", "2d", "1/3", "2/3", 0.1637]], "relaxed_in": "r²SCAN", "starting_structure": "a calculated one from the Alexandria database"}, "ground_state": {"method": "r²SCAN", "program": "dft", "energy_above_hull_meV_per_atom": 20, "magnetic_order": "none"}, "notes_on_the_results": {"notes": ["The remaining notes are on the crystal's structure and ground state.", "In r²SCAN, a gap as narrow as this crystal's is often half the real one, or less."]}, "run_times": {"this_property": ["r²SCAN relaxation in a fixed cell for the elastic constants, 4 runs (14 atoms, 800 k-points): from 2.3 min (4 steps) to 2.8 min (5 steps) on 16 vCPUs (AMD EPYC), summing to 10 min."]}}